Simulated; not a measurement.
{"formula": "C14H10CoN6O4", "space_group": "Cc", "property": "Bader charges", "method": {"name": "r²SCAN+rVV10, with Bader's analysis of the density", "program": "our DFT code", "known_error": "In our tests on over 100 crystals, our DFT code's and VASP's mean charges of an element differed by 0.01 e in the median, and by about 0.3 e at most, in perchlorates, where our DFT code's match a calculation with all the electrons."}, "notes": ["Sites are numbered by element in the order of the structure's list, and are given only where an element's atoms differ by 0.05 e or more.", "A Bader charge is not an oxidation state: in a salt it's usually smaller, and in an alloy it also counts how the atoms share the space.", "Our own script averages the atoms' charges, and gives any maximum of the density on a bond between two like atoms of a non-metal or metalloid to those atoms.", "The remaining notes are on the crystal's structure and ground state.", "Without a U, the gap in r²SCAN+rVV10 of a compound with moments on an open d shell can be several times too narrow.", "r²SCAN+rVV10 can choose the wrong magnetic order, or give one to a crystal that really has none."], "structure": {"cell": {"a": 14.341, "b": 12.192, "c": 9.085, "beta": 108.8}, "sites": [["Co", "4a", -0.0012, 0.1268, -0.0009], ["C", "4a", 0.0039, 0.3981, 0.1941], ["C", "4a", 0.0419, 0.0397, 0.3075], ["C", "4a", 0.0841, 0.2451, 0.6833], ["C", "4a", 0.1245, 0.2972, 0.5836], ["C", "4a", 0.1321, 0.2595, 0.8426], ["C", "4a", 0.2095, 0.3633, 0.6383], ["C", "4a", 0.218, 0.3237, 0.8963], ["C", "4a", 0.2581, 0.3778, 0.7951], ["C", "4a", 0.3194, 0.014, 0.0887], ["C", "4a", 0.3309, 0.0905, 0.5336], ["C", "4a", 0.4021, 0.0579, 0.197], ["C", "4a", 0.4207, 0.1476, 0.5852], ["C", "4a", 0.4483, 0.4814, 0.2056], ["C", "4a", 0.4925, -0.0009, 0.7492], ["O", "4a", 0.0772, 0.0096, 0.4454], ["O", "4a", 0.0757, 0.1136, 0.241], ["O", "4a", 0.4116, 0.4886, 0.5678], ["O", "4a", 0.4152, 0.4057, 0.2701], ["N", "4a", 0.1111, 0.2227, 0.9713], ["N", "4a", 0.1781, 0.2589, 0.0962], ["N", "4a", 0.2424, 0.3191, 0.054], ["N", "4a", 0.27, 0.1593, 0.4276], ["N", "4a", 0.3159, 0.2512, 0.4139], ["N", "4a", 0.4066, 0.2461, 0.5081], ["H", "4a", 0.0176, 0.1969, 0.6397], ["H", "4a", 0.0547, 0.4605, 0.8346], ["H", "4a", 0.0736, 0.3549, 0.2306], ["H", "4a", 0.0893, 0.2876, 0.4597], ["H", "4a", 0.1978, 0.1479, 0.3577], ["H", "4a", 0.238, 0.403, 0.5549], ["H", "4a", 0.2495, 0.0565, 0.0497], ["H", "4a", 0.3023, 0.3519, 0.1392], ["H", "4a", 0.3222, 0.4296, 0.8391], ["H", "4a", 0.3978, 0.1391, 0.2429]], "relaxed_in": "r²SCAN+rVV10", "starting_structure": "a measured one from the Crystallography Open Database"}, "values": {"mean_charges_e": {"Co": 1.41, "C": 0.36, "O": -1.25, "N": -0.54, "H": 0.18}, "charges_of_unlike_sites_e": {"C1": -0.01, "C2": 1.74, "C3": 0.0, "C4": -0.01, "C5": 0.41, "C6": -0.03, "C7": 0.4, "C8": 0.01, "C9": 0.02, "C10": 0.42, "C11": -0.02, "C12": 0.42, "C13": 1.72, "C14": -0.01, "N1": -0.71, "N2": -0.05, "N3": -0.85, "N4": -0.84, "N5": -0.05, "N6": -0.73, "H1": 0.08, "H2": 0.05, "H3": 0.09, "H4": 0.06, "H5": 0.55, "H6": 0.08, "H7": 0.1, "H8": 0.55, "H9": 0.11, "H10": 0.06}, "mean_basin_volumes_Å3": {"Co": 9.4, "C": 10.3, "O": 15.7, "N": 12.5, "H": 5.5}}, "ground_state": {"method": "r²SCAN+rVV10", "program": "our DFT code", "energy_above_hull_meV_per_atom": 239, "magnetic_order": "antiferromagnetic"}, "notes_on_the_results": {"notes": ["The basins leave out 8% of the cell, where the density is under 0.001 electrons per bohr³."]}, "run_times": {"this_property": ["Our DFT code, r²SCAN+rVV10 single point with Bader charges (70 atoms, 48 k-points, spin-polarised): 5.6 min on 16 vCPUs (AMD EPYC)."]}}